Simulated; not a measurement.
{"formula": "LaAcPa2O8", "space_group": "I-4m2", "property": "electric field gradients and quadrupole couplings", "method": {"name": "r²SCAN", "program": "dft", "known_error": "In our tests on 74 crystals, 83 quadrupole couplings of various elements lay typically 10% from the measured ones, and within 25% four times in five, though small ones can be far off."}, "notes": ["The gradients are for atoms at rest. Vzz is the tensor's principal value of largest size. A coupling is the size of eQVzz/h, for the isotope's tabulated quadrupole moment Q (Stone, IAEA, INDC(NDS)-0833, 2021). A site's number counts its element's sites in the structure's order. The gradients are calculated with harder PAW data than usual, which can change the gradients at elements other than Pa by about a tenth.", "Spin–orbit coupling is left out, which can move the gradients at and beside Pa. In our tests it moved some heavy elements' by next to nothing, and Bi's in Bi₂Se₃ by over half.", "The remaining notes are on the crystal's structure and ground state.", "Few compounds of Pa have been made, so a missing competing phase is likelier than usual.", "Where empty 5f levels set the gap, that in r²SCAN can be far narrower than a hybrid functional's, and we haven't tested it against measurement.", "With spin–orbit coupling a gap in r²SCAN is usually too narrow, so it needn't be nearer the real one than the gap without."], "values": {"sites": {"La": {"Vzz_1e21_V_per_m2": 7.14, "asymmetry": 0.0, "isotope": "139La", "quadrupole_coupling_size_MHz": 35.6, "highest_NQR_line_MHz": 7.62}, "Ac": {"Vzz_1e21_V_per_m2": 15.4, "asymmetry": 0.0}, "Pa1": {"Vzz_1e21_V_per_m2": -0.76, "asymmetry": 0.0, "Vzz_axis": "along c"}, "Pa2": {"Vzz_1e21_V_per_m2": -12.6, "asymmetry": 0.0, "Vzz_axis": "along c"}, "O": {"Vzz_1e21_V_per_m2": 1.89, "asymmetry": 0.55, "isotope": "17O", "quadrupole_coupling_size_MHz": 1.17, "highest_NQR_line_MHz": 0.333}}}, "structure": {"cell": {"a": 5.622, "c": 10.935}, "sites": [["La", "2a", 0, 0, 0], ["Ac", "2c", 0, 0.5, 0.25], ["Pa", "2b", 0, 0, 0.5], ["Pa", "2d", 0, 0.5, 0.75], ["O", "16j", 0.2221, 0.2531, 0.6236]], "relaxed_in": "r²SCAN", "starting_structure": "a calculated one from the Alexandria database"}, "ground_state": {"method": "r²SCAN", "program": "dft", "energy_above_hull_meV_per_atom": 50, "magnetic_order": "none"}, "run_times": {"this_property": ["r²SCAN single point with electric field gradients (12 atoms, 245 k-points, 800 eV cutoff): 1.8 min on 4 vCPUs (Intel Xeon)."]}}